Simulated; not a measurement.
{"formula": "Pb5Ti5O14", "space_group": "P1", "property": "electric field gradients and quadrupole couplings", "method": {"name": "r²SCAN+U (U = 1.4 eV on Ti)", "program": "dft", "known_error": "In our tests on 74 crystals, none a known magnet or with a U, 83 quadrupole couplings lay typically 10% from the measured ones, but small ones can be far off, and in four salts with nearly degenerate d orbitals Fe's Mössbauer splittings were mostly 1.6 to 3 times too large."}, "notes": ["The gradients are for atoms at rest. Vzz is the tensor's principal value of largest size. A coupling is the size of eQVzz/h, for the isotope's tabulated quadrupole moment Q (Stone, IAEA, INDC(NDS)-0833, 2021). A site's number counts its element's sites in the structure's order.", "Spin–orbit coupling is left out, which can move the gradients at and beside Pb. In our tests it moved some heavy elements' by next to nothing, and Bi's in Bi₂Se₃ by over half.", "The remaining notes are on the crystal's structure and ground state.", "In our tests on oxides, the gap in r²SCAN with a U missed measured ones by 0.5 eV on average, and was about as often too wide as too narrow."], "caution": "Some of these results are doubtful; see the notes after them.", "structure": {"cell": {"a": 5.984, "b": 7.084, "c": 8.531, "alpha": 77.28, "beta": 72.55, "gamma": 82.97}, "sites": [["Pb", "1a", 0, 0, 0], ["Pb", "1a", 0.1809, 0.8261, 0.6362], ["Pb", "1a", 0.4118, 0.6263, 0.2192], ["Pb", "1a", 0.6119, 0.4287, 0.8151], ["Pb", "1a", 0.8041, 0.2217, 0.4086], ["Ti", "1a", 0.0508, 0.523, 0.0136], ["Ti", "1a", 0.227, 0.3495, 0.6018], ["Ti", "1a", 0.4349, 0.1352, 0.2091], ["Ti", "1a", 0.617, 0.9587, 0.7981], ["Ti", "1a", 0.8342, 0.7418, 0.4049], ["O", "1a", -0.0099, 0.2012, 0.6758], ["O", "1a", -0.0027, 0.682, 0.1818], ["O", "1a", 0.0919, 0.5851, 0.4852], ["O", "1a", 0.1906, 0.4904, 0.7849], ["O", "1a", 0.2019, 0.9861, 0.2852], ["O", "1a", 0.3009, 0.3759, 0.0864], ["O", "1a", 0.3985, 0.2872, 0.383], ["O", "1a", 0.42, 0.7749, 0.8882], ["O", "1a", 0.4811, 0.1855, 0.6855], ["O", "1a", 0.6007, 0.0796, 0.9834], ["O", "1a", 0.6085, 0.5835, 0.4812], ["O", "1a", 0.6922, 0.9775, 0.2859], ["O", "1a", 0.7958, 0.8845, 0.5874], ["O", "1a", 0.7959, 0.3962, 0.0804]], "relaxed_in": "r²SCAN+U (U = 1.4 eV on Ti)", "starting_structure": "a calculated one from the Alexandria database"}, "values": {"sites": {"Pb1": {"Vzz_1e21_V_per_m2": -51.8, "asymmetry": 0.04}, "Pb2": {"Vzz_1e21_V_per_m2": -43.5, "asymmetry": 0.04}, "Pb3": {"Vzz_1e21_V_per_m2": -9.23, "asymmetry": 0.48}, "Pb4": {"Vzz_1e21_V_per_m2": 6.05, "asymmetry": 0.56}, "Pb5": {"Vzz_1e21_V_per_m2": -9.65, "asymmetry": 0.32}, "Ti1": {"Vzz_1e21_V_per_m2": 6.41, "asymmetry": 0.61, "Vzz_axis": "at 67° to its shortest bond (to O)", "isotope": "49Ti", "quadrupole_coupling_size_MHz": 38.3, "highest_NQR_line_MHz": 7.88}, "Ti2": {"Vzz_1e21_V_per_m2": 2.46, "asymmetry": 0.36, "Vzz_axis": "towards a neighbouring O", "isotope": "49Ti", "quadrupole_coupling_size_MHz": 14.7, "highest_NQR_line_MHz": 3.11}, "Ti3": {"Vzz_1e21_V_per_m2": 1.54, "asymmetry": 0.54, "Vzz_axis": "towards a neighbouring O", "isotope": "49Ti", "quadrupole_coupling_size_MHz": 9.2, "highest_NQR_line_MHz": 1.91}, "Ti4": {"Vzz_1e21_V_per_m2": 6.54, "asymmetry": 0.62, "Vzz_axis": "at 65° to its shortest bond (to O)", "isotope": "49Ti", "quadrupole_coupling_size_MHz": 39.1, "highest_NQR_line_MHz": 8.03}, "Ti5": {"Vzz_1e21_V_per_m2": 2.05, "asymmetry": 0.2, "Vzz_axis": "towards a neighbouring O", "isotope": "49Ti", "quadrupole_coupling_size_MHz": 12.3, "highest_NQR_line_MHz": 2.62}, "O1": {"Vzz_1e21_V_per_m2": 0.47, "asymmetry": 0.5, "isotope": "17O", "quadrupole_coupling_size_MHz": 0.289, "highest_NQR_line_MHz": 0.083}, "O2": {"Vzz_1e21_V_per_m2": 1.88, "asymmetry": 0.55, "isotope": "17O", "quadrupole_coupling_size_MHz": 1.17, "highest_NQR_line_MHz": 0.332}, "O3": {"Vzz_1e21_V_per_m2": 1.93, "asymmetry": 0.53, "isotope": "17O", "quadrupole_coupling_size_MHz": 1.2, "highest_NQR_line_MHz": 0.342}, "O4": {"Vzz_1e21_V_per_m2": 1.7, "asymmetry": 0.47, "isotope": "17O", "quadrupole_coupling_size_MHz": 1.05, "highest_NQR_line_MHz": 0.303}, "O5": {"Vzz_1e21_V_per_m2": 0.8, "asymmetry": 0.28, "isotope": "17O", "quadrupole_coupling_size_MHz": 0.492, "highest_NQR_line_MHz": 0.146}, "O6": {"Vzz_1e21_V_per_m2": 1.6, "asymmetry": 1.0, "isotope": "17O", "quadrupole_coupling_size_MHz": 0.989, "highest_NQR_line_MHz": 0.262}, "O7": {"Vzz_1e21_V_per_m2": 1.83, "asymmetry": 0.33, "isotope": "17O", "quadrupole_coupling_size_MHz": 1.13, "highest_NQR_line_MHz": 0.333}, "O8": {"Vzz_1e21_V_per_m2": 1.92, "asymmetry": 0.08, "isotope": "17O", "quadrupole_coupling_size_MHz": 1.19, "highest_NQR_line_MHz": 0.356}, "O9": {"Vzz_1e21_V_per_m2": 1.76, "asymmetry": 0.84, "isotope": "17O", "quadrupole_coupling_size_MHz": 1.09, "highest_NQR_line_MHz": 0.295}, "O10": {"Vzz_1e21_V_per_m2": 1.78, "asymmetry": 0.49, "isotope": "17O", "quadrupole_coupling_size_MHz": 1.1, "highest_NQR_line_MHz": 0.316}, "O11": {"Vzz_1e21_V_per_m2": 0.64, "asymmetry": 0.41, "isotope": "17O", "quadrupole_coupling_size_MHz": 0.394, "highest_NQR_line_MHz": 0.115}, "O12": {"Vzz_1e21_V_per_m2": 1.89, "asymmetry": 0.93, "isotope": "17O", "quadrupole_coupling_size_MHz": 1.17, "highest_NQR_line_MHz": 0.313}, "O13": {"Vzz_1e21_V_per_m2": 1.81, "asymmetry": 0.52, "isotope": "17O", "quadrupole_coupling_size_MHz": 1.12, "highest_NQR_line_MHz": 0.321}, "O14": {"Vzz_1e21_V_per_m2": 1.83, "asymmetry": 0.36, "isotope": "17O", "quadrupole_coupling_size_MHz": 1.13, "highest_NQR_line_MHz": 0.332}}}, "ground_state": {"method": "r²SCAN+U", "program": "dft", "energy_above_hull_meV_per_atom": 108, "magnetic_order": "none"}, "notes_on_the_results": {"notes": ["We haven't compared a gradient at Pb1, Pb2, Pb3, Pb4 and Pb5 with measurement, so the known error doesn't cover it.", "Where the asymmetry is near 1, Vzz's sign and axis say little."]}, "run_times": {"this_property": ["r²SCAN+U single point with electric field gradients (24 atoms, 144 k-points): 41 s on 16 vCPUs (AMD EPYC)."]}}